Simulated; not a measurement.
{"property": "adsorption energy beyond DFT", "adsorbate": "BCl3", "adsorbate_name": "boron trichloride", "adsorbate_formula": "BCl3", "surface": "bare α-Al₂O₃(0001)", "series": ["Adsorption of chlorinating gases on bare α-Al₂O₃(0001), changing the gas", "Adsorption of compounds of B on bare α-Al₂O₃(0001), changing the ligands", "Adsorption of the compounds MCl3 on bare α-Al₂O₃(0001), changing the central atom M", "Adsorption of BCl3 on bare oxides, changing the oxide", "Adsorption of BCl3 on bare Al₂O₃, changing its form and face", "Adsorption of BCl3 on α-Al₂O₃(0001), changing how the surface is ended"], "definition": "The energy of the slab with one adsorbate, less those of the relaxed clean slab and the free adsorbate, so that a negative one means binding. It has no zero-point, thermal or spin–orbit term.", "slab": "The slab was cut from the bulk crystal, with 4 Al–O₃–Al layers, of which the lowest is held. Its back is bare and relaxed. Its cell has 56 Al and 84 O, and one adsorbate on one side, which is 0.73 per nm².", "structures": "A value beyond DFT is from single points on r²SCAN+rVV10's lattice and structures, and not at its own minimum. The structure with the adsorbate is the lowest found in which it stays whole, from poses that learned potentials proposed. Its B is bonded to 1 O of the surface; 2 of its Cl are each bonded to 1 Al of the surface. Within the slab 1 Al–O bond opened.", "methods": {"RPA": "Exact exchange and the RPA's correlation on PBEsol's orbitals, with PAW, cutoffs of 570 eV for the orbitals and 200 eV for the response, and the DFT code's own corrections for that cutoff and for the mesh. It takes the whole slab, without spin, in a cell 20 Å high, with the Γ point, and the free adsorbate in a box. rSE adds renormalised single excitations.", "the functionals": "Plane-wave PAW DFT, with a dipole correction and Gaussian smearing of 0.01 eV, extrapolated to none. r²SCAN+rVV10 relaxed the slabs at a cutoff of 570 eV with the Γ point. rev-vdW-DF2, RPBE-D3, HSE06-D3 and ωB97M-V are self-consistent single points on those structures, at 510 eV (570 for ωB97M-V). D3 is the dftd3 library's, with zero damping for RPBE and Becke–Johnson damping for HSE06. The free adsorbate is in a box, at Γ. The DFT code's cutoffs are the middle of a smooth edge, and its single points have its search for lower electronic states. The slab's runs have no spin, and that with the adsorbate was tested for a magnetic state."}, "known_errors": {"beyond DFT": "This sort of face and adsorbate is unchecked against measurements. Against 25 measured energies of small molecules on bare MgO, TiO₂ and ZnO, RPA+rSE erred by 0.15 eV (24%) on average, nearly all by binding too strongly, which met our marks; RPA erred by 0.09 eV (15%) on average, which met our marks; r²SCAN+rVV10 erred by 0.12 eV (20%) in the same cases. In 76 adsorptions on covalent faces, mostly weak ones (with a median of 0.4 eV), correcting a cluster to CCSD(T) moved RPA+rSE by 0.03 eV (6%) on average, and the RPA alone lay 0.09 eV (17%) from the result. In tests of convergence alone, a finer mesh or a higher response cutoff moved the RPA by 0.01 eV (1%) on average.", "the functionals": "Against 25 measured energies of small molecules on bare MgO, TiO₂ and ZnO, r²SCAN+rVV10 passed our check. It missed them by 0.12 eV on average (20% of their mean), always binding too strongly, and changes between like cases by 0.08 eV (23%). The other methods' errors in the energies were 9% in rev-vdW-DF2, 17% in RPBE-D3, 24% in HSE06-D3 and 19% in ωB97M-V. None of those adsorbates had B or Cl, so this case counts as unchecked. In 76 adsorptions of molecules on silicon and, less often, its oxide and nitride, mostly weak ones, the mean differences from our values corrected to CCSD(T) were 8% (0.05 eV) for r²SCAN+rVV10, 10% for rev-vdW-DF2, 12% for ωB97M-V, 15% for RPBE-D3 and 17% for HSE06-D3. In 70 random cases, two searches that were at least as thorough as this one differed by over 0.05 eV in five (by up to 1.2 eV, or about 50%), and in a sixth only one of them found a minimum with the molecule whole. So a lower structure is missed in a few per cent or more. In 25 cases, 1.3 to 2 times the area moved the energy by 0.02 eV on average (1%), and 0.19 at most. In 27 cases on nine crystalline faces, a slab half as thick again moved it by 0.01 eV on average (1%) and 0.08 at most, but on rutile TiO₂(110) the thickness moved it by up to 0.3 eV (12%)."}, "notes": ["In r²SCAN+rVV10 the search also met a lower product of a reaction, so the whole adsorbate is at best metastable."], "adsorption_energy_eV": {"RPA+rSE": -1.89, "RPA": -1.74, "r²SCAN+rVV10": -2.08, "rev-vdW-DF2": -1.94, "RPBE-D3": -1.8, "HSE06-D3": -2.13, "ωB97M-V": -2.09}, "agreement": "All the methods agree on the sign.", "parts_of_RPA+rSE_eV": {"without_correlation": -0.94, "RPA_correlation": -0.8, "single_excitations": -0.15}, "structure": {"about": "In Å, from the slab's nearest atom, with z along the outward normal.", "cell_ang": [[12.576, 0.0, 0.0], [-6.288, 10.891, 0.0], [0.0, 0.0, 28.0]], "adsorbate": ["B 0.45 0.20 1.30", "Cl 1.21 1.84 1.95", "Cl -1.28 0.06 2.30", "Cl 1.66 -1.12 1.98"], "nearest_atoms_of_the_slab": ["O 0.00 0.00 0.00", "Al -1.80 0.31 0.05", "Al 2.75 -1.32 -0.17", "Al 1.89 3.31 -0.16", "O 0.63 2.35 -0.73", "O 2.51 0.32 -0.62", "Al 1.04 0.80 -1.50", "O 1.48 -2.34 -0.71", "O -2.93 -0.80 -0.56", "O -1.97 1.88 -0.56", "O 3.45 2.75 -0.56", "O 4.32 -1.90 -0.54", "O -1.01 -2.71 -0.60", "Al 0.14 -1.97 -1.92"]}, "run_times": ["the RPA on PBEsol's orbitals, in the DFT code (144 atoms): 52 s on one H200.", "the RPA on PBEsol's orbitals, in the DFT code, 2 runs (4 to 140 atoms): 23 to 59 s each on one H100."]}